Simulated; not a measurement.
{"formula": "BaCuB2O5", "space_group": "C2", "property": "the electronic and static permittivities, Born charges and optical vibrations at Γ", "method": {"name": "the dielectric response, starting from the crystal as relaxed in PBEsol", "program": "our DFT code", "run_in": "PBEsol", "as_run": ["Our DFT code calculated the response to a field and the vibrations at Γ by perturbation theory in PBEsol, for the relaxed crystal, in its magnetic order."], "by_quantity": ["birefringence: PBEsol, of the electrons alone, at long wavelengths; in size", "refractive index: PBEsol, of the electrons alone, at long wavelengths"], "in_general": "Perturbation theory gives the electronic permittivity and, except in most magnets, the Born charges. Where it can't take the ground state's functional, another stands in. Harmonic vibrations give the ions' part. Against measurements, r²SCAN's electronic permittivity was typically 5% off (HSE06's 2%), at worst 31% high or 66% low, and the top frequency 3%. Across 120 crystals, r²SCAN's static permittivity was typically 4% off below 20, and 21% above. Our DFT code gives the electrons' response and force constants. A repeat uses VASP. Our own scripts take slopes where runs give only forces or Berry phases, impose symmetry and sum rules, find the modes, and apply Gonze and Lee's formulas.", "caveats": ["In our tests r²SCAN's ε∞ was 7% above measurement in GaAs, but 29% in Cu₂O, whose band edge has d states."]}, "notes": ["Our DFT code calculated the response to a field and the vibrations at Γ by perturbation theory in PBEsol, for the relaxed crystal, in its magnetic order."], "caution": "Some of these results are doubtful; see the notes after them.", "values": {"electronic_permittivity": 4.16, "static_permittivity": 9.3, "refractive_index": 2.041, "birefringence": 0.552, "lowest_optical_vibration_at_Γ_in_cm⁻¹": 90, "highest_vibration_at_Γ_without_the_longitudinal_shift_in_cm⁻¹": 1329, "highest_vibration_at_Γ_with_the_longitudinal_shift_in_cm⁻¹": 1408}, "structure": {"cell": {"a": 6.411, "b": 9.111, "c": 4.029, "beta": 96.61}, "sites": [["Ba", "2a", 0, 0, 0], ["Cu", "2b", 0, 0.5882, 0.5], ["B", "4c", 0.1803, 0.303, 0.4039], ["O", "2b", 0, 0.2322, 0.5], ["O", "4c", 0.1858, 0.7234, 0.7613], ["O", "4c", 0.2187, 0.4481, 0.4706]], "relaxed_in": "PBEsol", "starting_structure": "a measured one from the Crystallography Open Database"}, "notes_on_the_results": {"notes": ["Electronic permittivity ε∞, with the ions held: 5.18 along b, and from 2.97 to 4.34 in the plane of a and c, with a mean of 4.16. Well below the gap and above the vibrations, the mean gives a refractive index of 2.041, and the birefringence is 0.552. In PBEsol, whose gaps are usually too narrow, the least direct gap is only 0.93 eV, so the index and the figures that follow from it may be too large. In our tests r²SCAN's ε∞ was 7% above measurement in GaAs, but 29% in Cu₂O, whose band edge has d states.", "Born charges in e, as means over directions: Ba +2.73 (principal values +2.50, +2.71 and +3.00), Cu +1.64 (principal values +0.73, +2.02 and +2.18), B +2.11 (principal values +0.39, +2.56 and +3.37), O1 −1.68 (principal values −2.77, −1.56 and −0.72), O2 −1.82 (principal values −2.93, −1.36 and −1.16), O3 −1.64 (principal values −2.37, −1.47 and −1.08).", "Static permittivity, with the ions free and the cell held: 11.8 along b, and from 6.91 to 9.10 in the plane of a and c, with a mean of 9.27. Of the 5.10 that the ions add to the mean, 1.41 comes from the vibration at 90 cm⁻¹ (kinetic energy 53% Ba, 24% Cu and 19% O), 0.62 from that at 99 cm⁻¹ (46% Cu and 46% Ba) and 0.57 from that at 125 cm⁻¹ (32% Ba, 32% O and 30% Cu). The polar vibrations' mean frequency, weighted by what each adds and taken over inverse squares, is 126 cm⁻¹.", "Optical vibrations at Γ, without the longitudinal shift, run from 90 to 1329 cm⁻¹, and number 24. The lowest one's kinetic energy is 53% Ba, 24% Cu and 19% O, and the highest one's 75% B and 25% O. With the field that a long polar wave brings, the highest frequency in any direction is 1408 cm⁻¹."], "on_the_method": {"caveats": ["In PBEsol, whose gaps are usually too narrow, the least direct gap is only 0.93 eV, so the index and the figures that follow from it may be too large."]}}, "run_times": {"this_calculation": ["Our DFT code, PBEsol DFPT Γ-point phonons, permittivity and Born charges with their ground state (18 atoms, 96 k-points, 384-point k-mesh for the field's response in a reduced basis, spin-polarised): 10 min on 16 vCPUs (AMD EPYC)."]}}